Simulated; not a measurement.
{"formula": "Mg2Ag5Sn2", "space_group": "Amm2", "property": "Bader charges", "method": {"name": "r²SCAN, with Bader's analysis of the density", "program": "our DFT code", "known_error": "In our tests on over 100 crystals, our DFT code's and VASP's mean charges of an element differed by 0.01 e in the median, and by about 0.3 e at most, in perchlorates, where our DFT code's match a calculation with all the electrons."}, "notes": ["Sites are numbered by element in the order of the structure's list, and are given only where an element's atoms differ by 0.05 e or more.", "A Bader charge is not an oxidation state: in a salt it's usually smaller, and in an alloy it also counts how the atoms share the space.", "Our own script averages the atoms' charges, and gives any maximum of the density on a bond between two like atoms of a non-metal or metalloid to those atoms.", "Electrons between the atoms, as in an electride, count as an atom's unless the density has a maximum there.", "The values leave out spin–orbit coupling.", "The remaining notes are on the crystal's structure and ground state.", "r²SCAN puts grey tin, the reference for Sn, about 0.1 eV per atom too far below white tin, the metal (against the real difference in Mehl et al., arXiv:2010.07168). So a metal's formation energy can be about 0.1 eV too high for each Sn atom, as our fit to measured intermetallics also finds, with a wide scatter. That changes its energy above the hull only where elemental Sn is a competing phase."], "values": {"mean_charges_e": {"Mg": 1.52, "Ag": -0.48, "Sn": -0.32}, "charges_of_unlike_sites_e": {"Ag1": -0.6, "Ag2": -0.37, "Ag3": -0.53, "Sn1": 0.07, "Sn2": -0.7}, "mean_basin_volumes_Å3": {"Mg": 7.3, "Ag": 22.0, "Sn": 27.9}}, "structure": {"cell": {"a": 8.389, "b": 4.622, "c": 9.292}, "sites": [["Mg", "4c", 0.296, 0, 0], ["Ag", "2a", 0, 0, 0.1346], ["Ag", "4c", 0.1772, 0, 0.7114], ["Ag", "4c", 0.3319, 0, 0.315], ["Sn", "2a", 0, 0, 0.436], ["Sn", "2b", 0.5, 0, 0.6157]], "relaxed_in": "r²SCAN", "starting_structure": "a calculated one from the Alexandria database"}, "ground_state": {"method": "r²SCAN", "program": "our DFT code", "energy_above_hull_meV_per_atom": 108, "magnetic_order": "none"}, "run_times": {"this_property": ["Our DFT code, r²SCAN single point with Bader charges (9 atoms, 540 k-points): 51 s on 4 vCPUs (AMD EPYC)."]}}